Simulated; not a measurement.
{"formula": "NaTlSr2I6", "space_group": "R3", "property": "orbital make-up of the electronic states", "method": {"name": "r²SCAN+rVV10, with Löwdin's projections of the states", "program": "our DFT code", "known_error": "In our tests on 61 crystals, our DFT code and VASP agreed within 0.05 eV on a centre and 1 point on a share nine times in ten, but another choice of orbitals often changes a share by 10 to 60% of itself, and typically moves a centre by 0.1 eV, or by 0.3 for an early metal's d and 0.7 for a metal's p."}, "notes": ["Our DFT code projects the states on free atoms' orbitals, made orthogonal by Löwdin's method, and our own script averages over energy, so counts and shares are approximate.", "A shell's centre is the mean energy of the middle 80% of its filled states, over all its element's atoms, and its marks are the means around their 10% and 90% points. Its count includes its share of the bonds, so a formally empty shell has one too.", "Energies are from the valence-band top, and states are counted down to −17 eV. A shell may have gaps between its marks, so its centre is a mean and needn't be a level. Weight in a distant band can pull a mark far out, and the centre too.", "The shares of the highest filled and the lowest empty state are means over any states that are degenerate with them. Those within 0.3 eV can differ, since a flatter band nearby can outweigh that state.", "The rest of the states lies in shells that aren't named, such as most elements' outer s, or in no orbital, as between the atoms. Most metals' empty p shells aren't projected on, so their neighbours' counts and shares take in part of that weight.", "The empty d shell of Sr is projected on for the shares, and not for the counts.", "The d shell of Sr is wide enough to take in part of the neighbours' states, so its weight in the filled states can be too high.", "These states are calculated without spin–orbit coupling, which would split I 5p and Tl 6p.", "The remaining notes are on the crystal's structure and ground state.", "Without spin–orbit coupling, the gap in r²SCAN+rVV10 of a halide of Tl or Pb is typically about 10% too narrow.", "With spin–orbit coupling a gap in r²SCAN+rVV10 is usually too narrow, so it needn't be nearer the real one than the gap without."], "values": {"filled_shells": {"Tl 6s": {"electrons_per_atom": 2.0, "centre_eV": -3.64, "lower_mark_eV": -4.5, "upper_mark_eV": -0.1}, "Tl 6p": {"electrons_per_atom": 1.0, "centre_eV": null, "lower_mark_eV": null, "upper_mark_eV": -1.0}, "I 5p": {"electrons_per_atom": 5.7, "centre_eV": -1.32, "lower_mark_eV": -2.2, "upper_mark_eV": -0.6}}, "shares_within_0.3_eV_of_the_valence_band_top_percent": {"I 5p": 75, "Tl 6s": 21, "Sr 4d": 3, "the rest": 1}, "shares_within_0.3_eV_of_the_conduction_band_bottom_percent": {"Tl 6p": 52, "Sr 4d": 20, "I 5p": 8, "the rest": 20}, "shares_of_the_highest_filled_state_percent": {"I 5p": 77, "Tl 6s": 19, "Sr 4d": 2, "the rest": 2}, "shares_of_the_lowest_empty_state_percent": {"Tl 6p": 55, "Sr 4d": 11, "I 5p": 7, "the rest": 27}}, "structure": {"cell": {"a": 8.277, "c": 22.287}, "sites": [["Na", "3a", 0, 0, 0], ["Tl", "3a", 0, 0, 0.4921], ["Sr", "3a", 0, 0, 0.1919], ["Sr", "3a", 0, 0, 0.6848], ["I", "9b", 0.0099, 0.3474, 0.2639], ["I", "9b", 0.0479, 0.6935, 0.7613]], "relaxed_in": "r²SCAN+rVV10", "starting_structure": "a calculated one from the Alexandria database"}, "ground_state": {"method": "r²SCAN+rVV10", "program": "our DFT code", "energy_above_hull_meV_per_atom": 48, "magnetic_order": "none"}, "notes_on_the_results": {"notes": ["Part of Tl 6p lies far down, among the s bands, which pull its lower mark down to −11.5 eV, and can pull its centre too, which comes out at −3.21 eV, so neither is given as a value."]}, "run_times": {"this_property": ["Our DFT code, r²SCAN+rVV10 single point with density of states, 2 runs (10 atoms, 4×4×4 k-mesh, 8×8×8 k-mesh for the density of states): 98 s to 2.2 min each on 16 vCPUs (Intel Xeon).", "Of these, the runs added for the analysis of the shells (methods run: r²SCAN+rVV10) used 26 vCPU-minutes.", "Of these, the runs added for the analysis of the band edges (methods run: r²SCAN+rVV10) used 35 vCPU-minutes.", "A calculation may also rest on runs that weren't added for it."]}}